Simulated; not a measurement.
{"formula": "Ti2V2Mn", "space_group": "I4/mmm", "property": "magnetic moments under pressure", "method": {"name": "r²SCAN, from cells of slightly less and more volume with the shape and atoms relaxed, at 0 K", "program": "dft", "known_error": "In our tests of r²SCAN on three strongly magnetic metals, the net moment's fall with pressure was within 12% of the measured one in two of them, but three times too small in YFe₂, and in 29 crystals whose d ln m/d ln V was 1 or more, another meta-GGA found no magnetic order in half, and typically differed by a factor of two in the rest."}, "notes": ["The remaining notes are on the crystal's structure and ground state.", "r²SCAN can give a metal moments that are too large, or that the real one lacks, and can choose the wrong order."], "structure": {"cell": {"a": 3.077, "c": 15.544}, "sites": [["Ti", "4e", 0, 0, 0.3973], ["V", "4e", 0, 0, 0.2109], ["Mn", "2a", 0, 0, 0]], "relaxed_in": "r²SCAN", "starting_structure": "a calculated one from the Alexandria database"}, "values": {"log_moment_slope_with_log_volume": 3.64, "hydrostatic_bulk_modulus_GPa": 107}, "ground_state": {"method": "r²SCAN", "program": "dft", "energy_above_hull_meV_per_atom": 83, "magnetic_order": "antiferromagnetic"}, "notes_on_the_results": {"notes": ["With 2% less and more volume (steps of 0.02 in ln V), and the shape and atoms relaxed, in the same magnetic order, the pressure changes by +2.21 and −2.08 GPa, which is a bulk modulus of 107 GPa. Each 1% of volume changes a by 0.30% and c by 0.40%.", "The integral of the spin density's size, which is 1.03 μB per atom, changes by −6.88% when squeezed and by +7.70% when stretched, so d ln m/d ln V is 3.64."]}, "run_times": {"this_property": ["r²SCAN relaxation in a fixed cell, 5 runs (10 atoms, 576 k-points, spin-polarised): from 17 s (2 steps) to 24 s (4 steps) on 16 vCPUs (AMD EPYC), summing to 1.7 min."]}}